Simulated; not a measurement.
{"subject": "a clean grain boundary", "material": "Rh (fcc)", "boundary": "Σ17 (530)[001] symmetric tilt boundary", "method": "Plane-wave PAW DFT in our DFT code, at 0 K, without vibrations or spin–orbit coupling. The cell is a periodic bicrystal of 74 atoms, with two equivalent boundaries about 12 Å apart. r²SCAN relaxed its atoms (to 0.01 eV/Å, from a shaken start in place of the program's test for saddles) and its third vector, with the other two held at r²SCAN's bulk lattice. The boundary's energy is the bicrystal's excess over the perfect crystal, on the same k-points in the plane. The work of separation is the energy to part one boundary into two faces in the same repeat, so it has no plastic work and no larger reconstruction. The faces are as the cut leaves them, and may keep part of the boundary. r²SCAN relaxed the faces on a coarser mesh, and their energy is on the bicrystal's. The values in PBEsol and RPBE are single points on r²SCAN's structures, scaled evenly to each method's own bulk volume. The bicrystal's mesh has 80 k-points, a Gaussian smearing of 0.15 eV is extrapolated to none, and the smooth cutoff's middle is 450 eV in r²SCAN, 450 eV in PBEsol and 450 eV in RPBE. The search for lower electronic states was on for these energies.", "search": "Potentials only proposed the structures. 645 trials, many with annealing, varied the grains' slide and the boundary's number of atoms, in repeats of up to 2 coincidence cells. Most ran on the learned potential NEP89, and the learned potential PET-MAD ranked the best. The first two searches, which were independent, ended on the same energy. r²SCAN relaxed 5 candidates, and this is the lowest that ended soundly, or the simplest within 0.003 J/m² plus 0.7% of it. The cut is the weakest that the potential found among 64 flat and wavy ones.", "lab_check": "This sort missed its lab check, of clean boundaries in metals. The median of three of our higher-energy boundaries stood for a polycrystal. The energies were measured hot, and ours are at 0 K. Works of separation are unchecked.", "our_tests": "These are of samples from all our crystals. Of 62 boundaries searched again, about three times as long and from other seeds, 4 fell by 3 to 5% in energy and no other by over 1%. In 30, grains 1.7 times as thick changed the energy by 1.3% on average (at most 6.5%), and the excess volume by 0.03 Å (10% of its mean). Relaxing 13 again, with no symmetry and the program's own tolerances and test for saddles, left 12 within 0.5%, while one grain of the other transformed. On six, VASP's r²SCAN was within 3% of our DFT code's in the work of separation, and in the energy within 4%, or 0.003 J/m² for a twin of 0.02.", "geometry": {"relation": "The upper grain is the lower one turned by 180° about the boundary's normal.", "disorientation_deg": 28.1, "lower_grain's_directions": {"x": "[001]", "y": "[3-50]"}, "r²SCAN_lattice_constants_A": [3.801, 3.801, 3.801], "in_series": ["symmetric tilt about [001], at 61.9° (the tilt angle, which is 0° on (100))"]}, "boundary_energy_J_m2": {"r²SCAN": 1.605, "PBEsol": 1.754, "RPBE": 1.434}, "work_of_separation_J_m2": {"r²SCAN": 3.95, "PBEsol": 4.29, "RPBE": 3.1}, "agreement": "The methods agree on the sign of the boundary's energy, and span 20% of r²SCAN's value. The methods agree on the sign of the work of separation, and span 30% of r²SCAN's value.", "r²SCAN_form": {"about": "A bond joins atoms within 3.24 Å. An atom is disturbed if its nearest shells, of twelve or more atoms, lie, as a root mean square, over a tenth of the shortest bond from their places in either grain. A hole's radius is the distance from its middle to the nearest nucleus. Counts are for one boundary.", "excess_volume_A3_per_A2": 0.34, "repeat_in_coincidence_cells": 1, "repeat's_area_A2": 42.1, "the_boundary's_plane_is": "a glide plane", "disturbed_atoms_per_nm2": 28.5, "net_bonds_missing_per_nm2": 14.2, "bonds_cut_in_separation_per_nm2": 47.5, "shortest_distances_A": {"bicrystal": {"Rh–Rh": 2.4}, "bulk": {"Rh–Rh": 2.69}}, "roomiest_hole's_radius_A": {"bicrystal": 2.14, "bulk": 1.9}}, "r²SCAN_sites": {"about": "The 9 most disturbed of the boundary's unlike sites, and then the bulk's.", "columns": ["element", "height_over_the_boundary_A", "in_each_repeat", "bonds", "shortest_bond_A", "mean_bond_A", "voronoi_volume_A3", "bader_charge_e"], "rows": [["Rh", 0.57, 2, 10, 2.4, 2.63, 13.7, -0.03], ["Rh", 0.58, 2, 13, 2.68, 2.86, 16.2, 0.0], ["Rh", 1.8, 2, 10, 2.4, 2.63, 14.2, -0.01], ["Rh", 0.68, 2, 11, 2.6, 2.68, 14.4, -0.01], ["Rh", 1.22, 2, 11, 2.62, 2.73, 15.4, 0.02], ["Rh", 2.55, 2, 11, 2.61, 2.71, 15.0, -0.01], ["Rh", 1.99, 2, 12, 2.56, 2.72, 14.0, -0.01], ["Rh", 3.57, 2, 12, 2.65, 2.72, 14.2, -0.01], ["Rh", 2.25, 2, 12, 2.65, 2.71, 14.0, 0.0], ["Rh", "bulk", null, 12, 2.69, 2.69, 13.7, 0.0]]}, "r²SCAN_other_forms": [{"repeat_in_coincidence_cells": 1, "boundary_energy_J_m2": 1.709, "excess_volume_A3_per_A2": 0.36}, {"repeat_in_coincidence_cells": 2, "boundary_energy_J_m2": 1.712, "excess_volume_A3_per_A2": 0.37}], "r²SCAN_structure": {"about": "The relaxed bicrystal, in Cartesian Å. One boundary lies at z = 12.40, and the other at about 0.", "cell": [[3.801, 0.0, 0.0], [0.0, 11.081, 0.0], [0.0, 0.0, 24.801]], "atoms": ["Rh 0.00 7.07 0.57", "Rh 0.00 9.82 0.58", "Rh 1.90 2.78 0.68", "Rh 1.90 5.35 1.22", "Rh 0.00 1.13 1.80", "Rh 1.90 8.03 1.99", "Rh 0.00 3.75 2.25", "Rh 1.90 10.59 2.55", "Rh 0.00 6.34 2.97", "Rh 1.90 2.11 3.31", "Rh 0.00 8.98 3.57", "Rh 1.90 4.73 3.90", "Rh 0.00 0.46 4.28", "Rh 1.90 7.33 4.59", "Rh 0.00 3.09 4.88", "Rh 1.90 9.94 5.22", "Rh 0.00 5.71 5.54", "Rh 1.90 1.45 5.90", "Rh 0.00 8.31 6.20", "Rh 1.90 4.09 6.50", "Rh 0.00 10.91 6.86", "Rh 1.90 6.68 7.18", "Rh 0.00 2.45 7.52", "Rh 1.90 9.29 7.81", "Rh 0.00 5.08 8.12", "Rh 1.90 0.81 8.50", "Rh 0.00 7.65 8.83", "Rh 1.90 3.43 9.09", "Rh 0.00 10.28 9.43", "Rh 1.90 6.04 9.85", "Rh 0.00 1.79 10.15", "Rh 1.90 8.59 10.41", "Rh 0.00 4.41 10.60", "Rh 1.90 0.19 11.18", "Rh 1.90 2.76 11.72", "Rh 0.00 6.80 11.82", "Rh 0.00 9.55 11.83", "Rh 0.00 4.01 12.97", "Rh 0.00 1.26 12.98", "Rh 1.90 8.30 13.08", "Rh 1.90 5.73 13.62", "Rh 0.00 9.95 14.20", "Rh 1.90 3.05 14.39", "Rh 0.00 7.33 14.65", "Rh 1.90 0.50 14.95", "Rh 0.00 4.74 15.37", "Rh 1.90 8.97 15.71", "Rh 0.00 2.11 15.97", "Rh 1.90 6.35 16.30", "Rh 0.00 10.62 16.68", "Rh 1.90 3.75 16.99", "Rh 0.00 7.99 17.28", "Rh 1.90 1.14 17.62", "Rh 0.00 5.37 17.94", "Rh 1.90 9.63 18.30", "Rh 0.00 2.77 18.60", "Rh 1.90 6.99 18.90", "Rh 0.00 0.17 19.26", "Rh 1.90 4.40 19.58", "Rh 0.00 8.63 19.92", "Rh 1.90 1.79 20.21", "Rh 0.00 6.00 20.52", "Rh 1.90 10.27 20.90", "Rh 0.00 3.44 21.23", "Rh 1.90 7.65 21.49", "Rh 0.00 0.80 21.83", "Rh 1.90 5.05 22.25", "Rh 0.00 9.29 22.55", "Rh 1.90 2.49 22.81", "Rh 0.00 6.67 23.00", "Rh 1.90 10.89 23.58", "Rh 1.90 8.32 24.12", "Rh 0.00 4.28 24.22", "Rh 0.00 1.53 24.23"]}, "notes_on_the_results": {"doubts": ["In r²SCAN the cleaved cell is spin-polarised."]}, "run_times": ["search for the boundary's low forms, on the learned potential NEP89 (in LAMMPS) and the learned potential PET-MAD, 2 runs: 269 to 335 s each on 16 vCPUs (AMD EPYC, Intel Xeon).", "r²SCAN relaxation of the bulk, in our DFT code (1 atoms): 15 s on 16 vCPUs (AMD EPYC).", "r²SCAN relaxation of one form of the boundary, with single points of it and of the perfect crystal, in our DFT code, 3 runs (74 atoms): 257 to 304 s each on 16 vCPUs (AMD EPYC).", "r²SCAN relaxation of one form of the boundary, with single points of it and of the perfect crystal, in our DFT code, 2 runs (146 atoms): 417 to 433 s each on 32 vCPUs (AMD EPYC).", "r²SCAN single points of the bicrystal and the perfect crystal, in our DFT code, 2 runs (74 atoms): 1,068 to 1,951 s each on 16 vCPUs (AMD EPYC).", "search for the weakest cut, on the learned potential PET-MAD (74 atoms): 113 s on 16 vCPUs (AMD EPYC).", "r²SCAN relaxation and single point of the cleaved cell, in our DFT code (74 atoms): 5,908 s on 16 vCPUs (AMD EPYC).", "PBEsol relaxation of the bulk, in our DFT code (1 atoms): 12 s on 16 vCPUs (AMD EPYC).", "PBEsol single points of the bicrystal and the perfect crystal, in our DFT code (74 atoms): 854 s on 16 vCPUs (AMD EPYC).", "PBEsol single point of the cleaved cell, in our DFT code (74 atoms): 550 s on 16 vCPUs (AMD EPYC).", "RPBE relaxation of the bulk, in our DFT code (1 atoms): 13 s on 16 vCPUs (AMD EPYC).", "RPBE single points of the bicrystal and the perfect crystal, in our DFT code (74 atoms): 1,211 s on 16 vCPUs (AMD EPYC).", "RPBE single point of the cleaved cell, in our DFT code (74 atoms): 633 s on 16 vCPUs (AMD EPYC).", "r²SCAN single points of the bicrystal and the perfect crystal, in our DFT code (146 atoms): 2,680 s on 32 vCPUs (AMD EPYC)."]}